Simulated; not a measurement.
{"title": "The residual resistivity of W (bcc) with Ru on sites of W, 12.0 for each 100 of all its sites", "composition, at.%": {"W": 88.0, "Ru": 12.0}, "the perfect crystal": "W (bcc), Im-3m (229)", "series": ["The residual resistivity of W (bcc) with Ru on sites of W", "The residual resistivity of W (bcc) with defects, about 12 for each 100 of all the crystal's sites", "The residual resistivity of metals with Ru on sites of the host, about 12 for each 100 of all the crystal's sites"], "method": "The Kubo–Greenwood formula, summed by our own script on the levels and velocities of plane-wave PAW DFT in VASP 6.6.1, in r²SCAN, PBEsol and LDA, all on structures that PBEsol relaxed at 400 eV on 2×2×2 k-points. Each method has one self-consistent run on each cell, on 8 other inequivalent k-points, at 400 eV, with a Gaussian smearing of 0.1 eV and the PBE PAW datasets Ru and W. The runs have no spin, and no moments were tried. A periodic cell conducts perfectly by itself, so each one's conductivity, as a mean over directions, was summed with an added scattering rate η of 0.1 to 0.5 eV (a Lorentzian's half width), and fitted to 1/(ρ + aη) + cη. The result is the cells' mean ρ, and the extrapolation is our own. The atoms are at rest, so it leaves out phonons, as well as grain boundaries, surfaces, spin–orbit coupling and localisation beyond the cell.", "structures found by": "Three supercells of different shapes each had 200 W sites. In each, 24 random W atoms were replaced by Ru. Each cell was shaken and relaxed on the learned potential PET-MAD, and PBEsol then relaxed its atoms and its cell. The disorder is frozen in, and wasn't annealed. We didn't calculate whether the crystal would hold so much, or would hold it in this form, so a real film may instead have other defects, clusters or a second phase.", "our tests": "We compared about 680 of our results with about 3 defects for each 100 sites, in PBEsol, with the dilute limit by another method and program, which they needn't match exactly. In hosts with ample carriers, about 530 defects with no spin gave a median of 0.99 times that limit, with four fifths between 0.78 and 1.22 times, and all between 0.3 and 2.5. Another 70 weak scatterers, whose limit is under 5 µΩ·cm, gave 0.8 to 2.3 times, and 34 that were run with spin 0.2 to 1.9. In semimetals and other hosts with few carriers, 46 gave 0.1 to 3.3 times. That leaves out the cases that we call unresolved and ten whose guests lay in another place, and no larger amount was compared. The functionals share these errors, so their spread is no bound on them.", "lab check": "This method narrowly passed its lab check on crystals. r²SCAN (or PBEsol, for three with moments) was off by a factor of 1.32 on average, where our limit for passing is 1.35, against the measured residual resistivities of 21 crystals with 2 to 26% of vacancies or solutes. It gave 0.6 to 1.3 times the measured value, but 3.5 times for one nitride whose perfect crystal is unstable. It put in the right order all ten pairs that differ only in amount, and whose measured values differ by over 20%. None had interstitials or exchanged atoms, and none was of NiAl, TiN, Ru, Mo, Rh or Ir.", "results": {"r²SCAN": {"the residual resistivity, in µΩ·cm": 36.0, "the same from each cell alone, µΩ·cm": [38.8, 32.4, 36.8], "the same from η of 0.2 to 0.6 eV, µΩ·cm": 37.8, "the same for the perfect crystal, which should give zero, µΩ·cm": 0.1, "states at the Fermi level, per eV and atom": 0.66, "the perfect crystal's states there": 0.4}, "PBEsol": {"the residual resistivity, in µΩ·cm": 33.5, "the same from each cell alone, µΩ·cm": [34.5, 32.5, 33.4], "the same from η of 0.2 to 0.6 eV, µΩ·cm": 35.0, "the same for the perfect crystal, which should give zero, µΩ·cm": 0.1, "states at the Fermi level, per eV and atom": 0.72, "the perfect crystal's states there": 0.44}, "LDA": {"the residual resistivity, in µΩ·cm": 31.5, "the same from each cell alone, µΩ·cm": [31.5, 30.8, 32.2], "the same from η of 0.2 to 0.6 eV, µΩ·cm": 32.9, "the same for the perfect crystal, which should give zero, µΩ·cm": 0.1, "states at the Fermi level, per eV and atom": 0.73, "the perfect crystal's states there": 0.45}}, "the methods' range, as % of their mean": 13, "the resistivity over the number of defects for each 100 of all the sites, µΩ·cm": {"r²SCAN": 3.0, "PBEsol": 2.8, "LDA": 2.6}, "each element's rough share of the states at the Fermi level within the atoms' spheres, in r²SCAN, %": {"W": 76, "Ru": 24}, "the relaxed cells, in PBEsol": {"density, g/cm³": 18.9, "the perfect crystal's density, g/cm³": 19.7, "swelling over the perfect crystal with as many sites, % by volume (unsure by 0.5 points or more)": -1.4, "the largest principal strain of any cell against the perfect crystal, at equal volumes, % (unsure by up to 2 points)": 0.1, "rms move of the atoms from their sites, Å": 0.05, "shortest and typical distance from an atom of the first element to the nearest of the second, Å": {"Ru–Ru": [2.75, 2.87], "Ru–W": [2.56, 2.65], "W–W": [2.62, 2.68]}}, "the first cell": {"vectors, Å": [[-3.132, -6.262, -12.504], [3.133, -12.531, 6.255], [-14.078, -1.565, 4.685]], "atoms, Å": [["Ru", -1.7, -14.12, -7.88], ["Ru", -12.5, -12.52, -6.43], ["Ru", -12.52, -18.79, -0.09], ["Ru", -9.37, -15.67, -3.26], ["Ru", -14.04, -14.05, -1.47], ["Ru", -9.37, -9.39, -6.24], ["Ru", -1.6, -7.9, -7.85], ["Ru", 0.01, -12.54, -3.14], ["Ru", -6.26, -15.65, 3.13], ["Ru", 0.02, -12.53, -0.12], ["Ru", -14.05, -7.74, -1.56], ["Ru", -12.49, -9.44, 0.12], ["Ru", -3.13, -6.28, -3.02], ["Ru", -3.13, -12.54, 3.15], ["Ru", -12.56, -9.39, 2.99], ["Ru", -10.92, -10.96, 4.74], ["Ru", -3.1, -6.28, -0.1], ["Ru", -6.24, -12.39, 6.26], ["Ru", -9.29, -6.26, 3.24], ["Ru", -6.42, -6.28, 3.18], ["Ru", -1.58, -1.55, -1.58], ["Ru", -9.42, -12.54, 9.55], ["Ru", -6.24, -9.49, 6.36], ["Ru", -1.5, -7.82, 4.69], ["W", -9.42, -18.77, -3.15], ["W", -7.79, -17.26, -4.66], ["W", -6.3, -15.68, -6.24], ["W", -6.26, -18.81, -3.12], ["W", -4.69, -17.23, -4.68], ["W", -3.14, -15.68, -6.24], ["W", -1.53, -17.23, -4.7], ["W", -14.09, -14.1, -4.65], ["W", -14.11, -17.15, -1.59], ["W", -12.53, -15.69, -3.13], ["W", -10.99, -14.08, -4.66], ["W", -9.42, -12.55, -6.28], ["W", -7.79, -10.98, -7.83], ["W", -6.26, -9.4, -9.38], ["W", -4.7, -7.84, -10.96], ["W", -10.94, -17.19, -1.57], ["W", -7.82, -14.07, -4.71], ["W", -6.27, -12.52, -6.27], ["W", -4.68, -10.99, -7.81], ["W", -3.13, -9.4, -9.39], ["W", -7.82, -17.24, -1.55], ["W", -6.28, -15.66, -3.12], ["W", -4.69, -14.09, -4.72], ["W", -3.08, -12.51, -6.23], ["W", -1.57, -10.98, -7.83], ["W", -4.69, -17.23, -1.56], ["W", -3.14, -15.66, -3.13], ["W", -1.58, -14.11, -4.73], ["W", -0.01, -15.62, -3.13], ["W", -15.64, -9.37, -6.24], ["W", -14.06, -7.84, -7.82], ["W", -14.06, -10.97, -4.69], ["W", -12.5, -9.41, -6.23], ["W", -10.96, -7.82, -7.82], ["W", -12.53, -12.52, -3.16], ["W", -10.96, -10.97, -4.67], ["W", -7.81, -7.83, -7.82], ["W", -6.25, -6.26, -9.38], ["W", -12.5, -15.72, -0.01], ["W", -10.99, -14.08, -1.55], ["W", -9.39, -12.56, -3.15], ["W", -7.82, -10.97, -4.69], ["W", -6.27, -9.4, -6.26], ["W", -4.67, -7.84, -7.82], ["W", -3.13, -6.25, -9.37], ["W", -10.94, -17.24, 1.57], ["W", -9.38, -15.66, -0.03], ["W", -7.84, -14.09, -1.57], ["W", -6.24, -12.53, -3.12], ["W", -4.7, -10.96, -4.69], ["W", -3.13, -9.39, -6.24], ["W", -7.82, -17.24, 1.56], ["W", -6.26, -15.67, 0.02], ["W", -4.7, -14.1, -1.57], ["W", -3.09, -12.52, -3.12], ["W", -1.58, -10.95, -4.7], ["W", -3.13, -15.66, 0.01], ["W", -1.57, -14.11, -1.57], ["W", 0.02, -15.64, -0.01], ["W", -14.06, -7.84, -4.66], ["W", -12.55, -6.27, -6.28], ["W", -14.07, -10.98, -1.56], ["W", -12.56, -9.4, -3.08], ["W", -10.97, -7.83, -4.68], ["W", -9.4, -6.29, -6.25], ["W", -12.5, -12.49, 0.01], ["W", -10.96, -10.96, -1.57], ["W", -9.4, -9.4, -3.14], ["W", -7.81, -7.81, -4.67], ["W", -6.24, -6.27, -6.25], ["W", -4.68, -4.7, -7.82], ["W", -12.48, -15.68, 3.12], ["W", -10.98, -14.09, 1.56], ["W", -9.39, -12.53, -0.01], ["W", -7.83, -10.96, -1.57], ["W", -6.27, -9.39, -3.13], ["W", -4.68, -7.83, -4.69], ["W", -3.09, -6.25, -6.21], ["W", -9.36, -15.66, 3.12], ["W", -7.83, -14.09, 1.55], ["W", -6.24, -12.53, 0.02], ["W", -4.69, -10.96, -1.56], ["W", -3.13, -9.36, -3.12], ["W", -1.5, -7.84, -4.73], ["W", -4.69, -14.08, 1.55], ["W", -3.09, -12.52, 0.02], ["W", -1.57, -10.95, -1.56], ["W", -0.03, -9.47, -3.14], ["W", -1.55, -14.11, 1.56], ["W", 1.57, -14.1, 1.6], ["W", -15.65, -6.29, -3.17], ["W", -12.5, -6.25, -3.15], ["W", -10.98, -7.83, -1.56], ["W", -9.37, -6.24, -3.12], ["W", -7.82, -4.7, -4.7], ["W", -12.49, -12.47, 3.11], ["W", -10.91, -10.96, 1.61], ["W", -9.42, -9.4, -0.01], ["W", -7.84, -7.83, -1.56], ["W", -6.23, -6.25, -3.11], ["W", -4.7, -4.69, -4.7], ["W", -10.97, -14.08, 4.68], ["W", -9.36, -12.54, 3.12], ["W", -7.82, -10.96, 1.57], ["W", -6.27, -9.4, 0.02], ["W", -4.71, -7.85, -1.55], ["W", -1.59, -4.67, -4.7], ["W", -9.39, -15.67, 6.25], ["W", -7.84, -14.08, 4.7], ["W", -6.23, -12.54, 3.16], ["W", -4.69, -10.95, 1.56], ["W", -3.11, -9.36, 0.0], ["W", -1.5, -7.85, -1.58], ["W", -4.68, -14.1, 4.72], ["W", -1.57, -10.95, 1.56], ["W", 0.04, -9.42, 0.0], ["W", -1.53, -14.09, 4.7], ["W", -0.04, -12.52, 3.08], ["W", 1.55, -10.97, 1.58], ["W", -14.07, -4.71, -1.56], ["W", -14.13, -7.81, 1.53], ["W", -12.51, -6.3, 0.02], ["W", -10.96, -4.71, -1.55], ["W", -10.92, -7.8, 1.57], ["W", -9.38, -6.25, 0.03], ["W", -7.82, -4.7, -1.55], ["W", -6.29, -3.1, -3.13], ["W", -9.4, -9.36, 3.12], ["W", -7.82, -7.84, 1.56], ["W", -6.24, -6.26, 0.03], ["W", -4.71, -4.68, -1.56], ["W", -3.15, -3.16, -3.13], ["W", -10.94, -14.08, 7.79], ["W", -9.36, -12.53, 6.28], ["W", -7.87, -10.97, 4.68], ["W", -6.26, -9.39, 3.18], ["W", -4.69, -7.83, 1.56], ["W", -1.53, -4.65, -1.58], ["W", -7.82, -14.1, 7.82], ["W", -4.68, -10.94, 4.68], ["W", -3.13, -9.41, 3.12], ["W", -1.55, -7.84, 1.59], ["W", -0.02, -6.27, -0.01], ["W", -3.14, -12.53, 6.23], ["W", -1.54, -10.92, 4.7], ["W", 0.02, -9.41, 3.1], ["W", -0.01, -12.53, 6.25], ["W", 1.59, -10.97, 4.69], ["W", -14.06, -4.7, 1.55], ["W", -12.47, -6.28, 3.12], ["W", -10.94, -4.68, 1.57], ["W", -9.39, -3.09, -0.02], ["W", -12.53, -9.39, 6.24], ["W", -10.97, -7.9, 4.71], ["W", -7.82, -4.69, 1.56], ["W", -6.26, -3.12, 0.0], ["W", -10.94, -10.96, 7.77], ["W", -9.35, -9.35, 6.28], ["W", -7.8, -7.9, 4.71], ["W", -4.71, -4.7, 1.57], ["W", -3.13, -3.18, 0.0], ["W", -7.88, -10.98, 7.82], ["W", -4.63, -7.82, 4.68], ["W", -3.16, -6.26, 3.07], ["W", -1.56, -4.7, 1.55], ["W", 0.01, -3.14, 0.0], ["W", -0.01, -6.23, 3.1], ["W", -12.55, -3.1, 3.13], ["W", -12.46, -6.26, 6.24], ["W", -10.97, -4.69, 4.69], ["W", -9.39, -3.15, 3.12], ["W", -7.83, -1.58, 1.56], ["W", -7.8, -4.65, 4.72], ["W", -6.26, -3.15, 3.15], ["W", -4.69, -1.57, 1.56], ["W", -0.03, -0.01, 0.01]]}, "run_times": ["relaxations with the learned potential PET-MAD, and not DFT, 4 runs (200 atoms): 23 to 27 s each on 4 vCPUs (AMD EPYC, Intel Xeon).", "PBEsol relaxation, in VASP, 4 runs (200 atoms): 775 to 2,742 s each on 32 vCPUs (AMD EPYC, Intel Xeon).", "r²SCAN single point with optical matrix elements, in VASP, 6 runs (200 atoms): 2,029 to 3,919 s each on 32 vCPUs (AMD EPYC, Intel Xeon).", "PBEsol single point with optical matrix elements, in VASP, 6 runs (200 atoms): 1,462 to 3,101 s each on 32 vCPUs (AMD EPYC, Intel Xeon).", "LDA single point with optical matrix elements, in VASP, 6 runs (200 atoms): 1,051 to 3,057 s each on 32 vCPUs (AMD EPYC, Intel Xeon)."]}